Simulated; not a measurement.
{"title": "SF₄ breaking its S–F bond, on bare monoclinic ZrO₂(001)", "sort": "an etchant's dissociation", "process": "chemical etching, by neutral molecules or atoms in a vacuum, with no ions, light or solvent", "equation": "the surface + SF₄(g) → 2 F (each on 2 Zr) + SF₂ (on 1 O), with the surface's Zr81–O89 parted", "notation": "A star marks an atom that is bound to the rest of the solid, a dot a dangling bond, and (g) one molecule or atom in the gas.", "surface": "bare monoclinic ZrO₂(001).", "molecules": ["SF₄, sulfur tetrafluoride"], "series": [{"series": "A molecule breaks one of its bonds on a bare surface (the surface: bare monoclinic ZrO₂(001))", "what_changes": "the etchant", "here": "SF₄"}, {"series": "A molecule breaks one of its bonds on a bare surface (the etchant: SF₄)", "what_changes": "the surface and its site", "here": "bare monoclinic ZrO₂(001)"}], "method": {"slab": "The slab was cut from the bulk crystal, with 4 trilayers, of which the lowest is held. Its back is bare and relaxed. For this record DFT relaxed all but the 24 held atoms of the slab's 96 (Zr₃₂O₆₄), in a periodic cell of 10.26 by 10.46 Å at 90° (1.07 nm²) that is 27.5 Å high.", "dft": "Plane-wave PAW DFT, with a cutoff of 570 eV (around which the plane waves fade out), the Γ point alone, Gaussian smearing of 0.01 eV and a dipole correction. Each gas is one molecule in a box, at the same cutoff. Structures were converged on r²SCAN+rVV10's own forces, to 0.03 eV/Å unless a doubt says otherwise, by our optimiser, in which a learned potential only chooses the next point. Each energy is then a single point with a search for lower electronic states, magnetic ones included. The values in HSE06-D3(BJ), rev-vdW-DF2, RPBE and ωB97M-V are such single points on r²SCAN+rVV10's structures, and not those methods' own minima or saddles. RPBE has no dispersion term, so can put a state that dispersion binds, as it does a large adsorbed molecule, far too high.", "search": "Paths were searched with the potential PET-MAD (PET-MAD-S 1.6, learned from r²SCAN without spin), with D3(BJ) added. From 16 choices of reacting atoms it relaxed 80 poses with the bonds half made, tried to climb from 16 of them to saddles, and drove the bonds from 10 other starts, and found 9 paths, repeats included. One of the lowest paths was then tried in DFT. A lower path, or another reaction altogether, may exist. Any barrier between the gas and the path's start wasn't searched for in DFT. Beside those counts, a second search from 40 new starts, with another learned potential, offered DFT no further path. The lowest product was sought from poses of the whole gas, and then by 650 relaxations in another learned potential, with the fragments set down at random sites or as in like cases' products. DFT relaxed 5 of the forms that those searches gave. The times that are listed leave out those searches' runs on the potentials.", "zero_point_terms": "They are harmonic, from the vibrations of 13 atoms at and around the reacting bonds, with all the others held."}, "known_errors": ["This sort of step hasn't been checked against measurements. Where 17 saddles from the same search were set against experiments, mostly for small molecules on silicon and metals, r²SCAN+rVV10's energy from the gas was off by 0.38 eV on average (70% of their mean size), and too low in 16.", "In a random 44 steps with a whole barrier, a harder search from another seed moved that by a mean 0.04 eV (3%), and lowered no highest saddle by over 0.05 eV, but in two it found only a barrier 0.3 or 0.5 eV (5 or 48%) higher. Of eight with a partial or stray path, it lowered one by 1.05 eV (75% of those barriers' mean). Of 11 with no barrier, it gave a saddle in one. ", "Energies are electronic ones, extrapolated to no smearing, with no zero-point, thermal or entropy terms and no spin–orbit coupling. They hold for this slab and coverage, and the slab's size wasn't varied for this case."], "doubts": ["Some of these results are doubtful; see the notes after them."], "reacting_bonds": {"mechanism_searched": "One S–F bond parts. The halves were drawn towards open atoms of the surface, but are free to end anywhere, or to part further.", "site_and_mechanism": "with F drawn to Zr and S to O", "bonds_to_break": ["F100–S97"], "pairs_that_the_search_drew_together": ["Zr81–F100", "O89–S97"]}, "outcome": "No barrier was found along this path. DFT followed it downhill to the reacted state. It starts 0.23 eV below the reactants apart, with the gas's nearest atom 3.4 Å from one of the surface's. The lowest product found with no other bond of the gas parted is F (on 2 Zr) + SF₃ (on 1 O and 2 Zr).", "values": [{"quantity": "barrier from the path's start to its end", "definition": "No saddle was found, in r²SCAN+rVV10. The other methods didn't test that.", "eV": {"r²SCAN+rVV10": 0.0}}, {"quantity": "reaction energy", "definition": "The energy of the path's end less that of the reactants apart. It's negative where the step releases energy. The product is the minimum in which this path ends, and may not be the lowest.", "eV": {"r²SCAN+rVV10": -5.17, "HSE06-D3(BJ)": -5.18, "rev-vdW-DF2": -4.64, "RPBE": -3.65, "ωB97M-V": -5.33}, "agreement": "The slab's 4 methods with dispersion agree on the sign, and span 0.69 eV, or 13% of r²SCAN+rVV10's value. RPBE, without dispersion, has the same sign as r²SCAN+rVV10.", "zero_point_term_to_add_eV": {"r²SCAN+rVV10": 0.04}}, {"quantity": "reaction energy to the lowest product found, with no further reaction", "definition": "The energy of the same bond's splitting, to the lowest product of a separate search over sites and conformers, which a learned potential proposed and DFT relaxed. No path to that product was calculated. This case's series take this value. In it S97 is bonded to O89, F98, F99, F101 and Zr88; F100 is bonded to Zr88 and Zr83. The lowest product also has O68–Zr85 formed, which its energy includes. The path's own product is lower, but has reacted further.", "eV": {"r²SCAN+rVV10": -4.02, "HSE06-D3(BJ)": -3.89, "rev-vdW-DF2": -3.49, "RPBE": -2.26, "ωB97M-V": -4.07}, "agreement": "The slab's 4 methods with dispersion agree on the sign, and span 0.58 eV, or 14% of r²SCAN+rVV10's value. RPBE, without dispersion, has the same sign as r²SCAN+rVV10."}], "states": {"about": "All of these are r²SCAN+rVV10's, unless a key names another method. An atom's number is its place in the cell, and a bonded neighbour is any atom within about 1.3 times the sum of the covalent radii, which at a saddle can be a mere contact. Energies count from the surface before the step, with any arriving gas far away. A slab's gap and edges are those of the whole thin slab at its k-points, surface states and underside included, so they aren't the material's own. Where a molecule has no bound empty level, its LUMO is a state of its box. The dipole is the whole cell's, and is positive where its positive end is on top.", "in_order": [{"state": "the surface before the step", "is": "a minimum", "bonded_neighbours_Å": {"Zr81": "O89 1.99, O79 2.02, O93 2.07, O73 2.12, O65 2.22, O69 2.55", "O89": "Zr81 1.99, Zr88 2.10"}, "bader_charges_e": {"Zr81": 2.63, "O89": -1.3}, "gap_eV": {"r²SCAN+rVV10": 3.98, "HSE06-D3(BJ)": 5.06}, "band_edges_from_the_vacuum_eV": {"r²SCAN+rVV10": {"highest_filled": -7.34, "lowest_empty": -3.36}, "HSE06-D3(BJ)": {"highest_filled": -8.04, "lowest_empty": -2.98}}, "dipole_e_Å": 0.0}, {"state": "the arriving gas", "is": "a molecule of SF₄", "lengths_Å": {"F100–S97": 1.66}, "bonded_neighbours_Å": {"S97": "F98 1.56, F99 1.56, F101 1.66, F100 1.66", "F100": "S97 1.66"}, "bader_charges_e": {"S97": 2.69, "F100": -0.66}, "homo_lumo_gap_eV": {"r²SCAN+rVV10": 5.69, "HSE06-D3(BJ)": 7.04}}, {"state": "the path's start", "is": "no minimum, but the point from which DFT's free relaxation began, as the potential's search placed it", "energy_eV": -0.23, "lengths_Å": {"F100–S97": 1.67, "Zr81–F100": 3.94, "O89–S97": 3.44}}, {"state": "the path's end", "is": "a minimum", "energy_eV": -5.17, "lengths_Å": {"F100–S97": 2.82, "Zr81–F100": 2.07, "O89–S97": 1.45}, "bonded_neighbours_Å": {"Zr81": "O93 1.99, O79 2.01, O69 2.10, O73 2.15, O65 2.31, F100 2.07", "O89": "S97 1.45, Zr88 2.27", "S97": "O89 1.45, F98 1.58, F99 1.60", "F100": "Zr81 2.07, Zr86 2.27"}, "bader_charges_e": {"Zr81": 2.67, "O89": -1.38, "S97": 2.71, "F100": -0.78, "sum over the atoms from the gas": -0.2}, "gap_eV": {"r²SCAN+rVV10": 3.99, "HSE06-D3(BJ)": 5.07}, "dipole_e_Å": 0.01, "other_bonds_since_the_reactants": "Zr83–F101, Zr86–F100 and Zr88–F101 formed, and Zr81–O89 and S97–F101 parted"}]}, "structures": {"about": "Positions in Å of the reacting groups and the atoms that hold them, with the vacuum along +z. The minima and saddles are r²SCAN+rVV10's. The slab is periodic in its plane, so two bonded atoms may be printed a cell apart.", "the path's start": "O65 0.80 3.68 13.04; O69 2.92 1.26 13.37; O73 3.16 3.96 14.02; O79 0.19 1.53 14.30; Zr81 1.60 2.84 14.92; Zr83 6.74 2.83 14.91; Zr86 4.04 5.49 15.10; Zr88 -1.10 5.49 15.09; O89 0.38 4.17 15.79; O93 2.77 1.52 15.99; S97 0.51 3.11 19.06; F98 -0.03 4.55 19.32; F99 1.08 2.75 20.47; F100 1.99 3.81 18.72; F101 -0.96 2.53 19.58", "the path's end": "O65 0.89 3.69 13.16; O69 2.98 1.26 13.30; O73 3.36 3.86 13.74; O79 0.23 1.66 14.49; Zr81 2.05 2.48 14.74; Zr83 6.84 2.92 14.95; Zr86 3.89 5.39 15.09; Zr88 -1.43 5.65 15.19; O89 0.13 5.49 16.83; O93 2.96 1.15 15.91; S97 1.13 5.85 17.83; F98 0.89 7.39 18.08; F99 0.38 5.44 19.18; F100 2.36 4.02 16.08; F101 -2.16 4.08 16.35"}, "notes_on_the_results": {"doubts": ["By the path's end, S97–F101 parted too. The search didn't ask for that, and the energies include it."]}, "run_times": ["search for the step's paths with the learned potential PET-MAD and D3(BJ) (101 atoms): 2,391 s on 16 vCPUs (AMD EPYC).", "starts for a second search with the learned potential PET-MAD and D3(BJ) (101 atoms): 258 s on 8 vCPUs (Intel Xeon).", "searches for saddles and their ends with a learned potential, and not DFT (101 atoms): 108 s on one shared H100.", "r²SCAN+rVV10 relaxation, with the learned potential PET-MAD choosing the steps, 6 runs (96 to 101 atoms): 69 to 128 s each on 16 vCPUs (AMD EPYC 9755, Intel Xeon, Intel Xeon 6975P-C).", "r²SCAN+rVV10 single point, with a search for lower electronic states, 8 runs (96 to 101 atoms): 90 to 240 s each on 16 vCPUs (AMD EPYC 9755, Intel Xeon).", "r²SCAN+rVV10 relaxation of a molecule in the DFT code, with the learned potential PET-MAD choosing the steps (5 atoms): 26 s on 8 vCPUs (AMD EPYC).", "r²SCAN+rVV10 single point of a molecule in the DFT code, with a search for lower electronic states (5 atoms): 24 s on 8 vCPUs (AMD EPYC).", "r²SCAN+rVV10 search for saddles and their ends in the DFT code, with the learned potential PET-MAD choosing the steps (101 atoms): 433 s on 16 vCPUs (AMD EPYC).", "rev-vdW-DF2 single point, with a search for lower electronic states, 3 runs (96 to 101 atoms): 59 to 71 s each on 16 vCPUs (Intel Xeon, Intel Xeon 6975P-C).", "RPBE single point, with a search for lower electronic states, 3 runs (96 to 101 atoms): 35 to 54 s each on 16 vCPUs (Intel Xeon, Intel Xeon 6975P-C).", "HSE06-D3(BJ) single point, with a search for lower electronic states, 2 runs (96 to 101 atoms): 14 to 17 s each on one H100.", "ωB97M-V single point, with a search for lower electronic states, 3 runs (96 to 101 atoms): 32 to 45 s each on one H100.", "rev-vdW-DF2 single point of a molecule in the DFT code, with a search for lower electronic states (5 atoms): 17 s on 8 vCPUs (AMD EPYC).", "RPBE single point of a molecule in the DFT code, with a search for lower electronic states (5 atoms): 8 s on 8 vCPUs (AMD EPYC).", "HSE06-D3(BJ) single point of a molecule in the DFT code, with a search for lower electronic states (5 atoms): 17 s on 8 vCPUs (AMD EPYC).", "ωB97M-V single point of a molecule in the DFT code, with a search for lower electronic states (5 atoms): 55 s on 8 vCPUs (AMD EPYC).", "HSE06-D3(BJ) single point, with a search for lower electronic states (101 atoms): 674 s on 16 vCPUs (AMD EPYC 9755).", "r²SCAN+rVV10 force constants by finite differences in the DFT code, 2 runs (96 to 101 atoms): 600 to 615 s each on 16 vCPUs (AMD EPYC, Intel Xeon).", "r²SCAN+rVV10 force constants by finite differences in the DFT code (5 atoms): 89 s on 8 vCPUs (AMD EPYC)."]}